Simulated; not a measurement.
{"formula": "CeMgZn2", "space_group": "Fm-3m", "property": "magnetic moments under pressure", "method": {"name": "r²SCAN, from cells of slightly less and more volume with the shape and atoms relaxed, at 0 K", "program": "dft", "known_error": "In our tests of r²SCAN on three strongly magnetic metals, the net moment's fall with pressure was within 12% of the measured one in two of them, but three times too small in YFe₂, and in 29 crystals whose d ln m/d ln V was 1 or more, another meta-GGA found no magnetic order in half, and typically differed by a factor of two in the rest."}, "notes": ["The remaining notes are on the crystal's structure and ground state.", "r²SCAN leaves the 4f electron of trivalent Ce at the Fermi level, which can make an insulator a metal. A partly filled 4f shell has several states in r²SCAN, and a calculation can end in one that is up to 0.1 eV per atom above the lowest.", "r²SCAN can give a metal moments that are too large, or that the real one lacks, and can choose the wrong order."], "caution": "Some of these results are doubtful; see the notes after them.", "values": {"log_moment_slope_with_log_volume": null, "hydrostatic_bulk_modulus_GPa": null}, "structure": {"cell": {"a": 6.962}, "sites": [["Ce", "4a", 0, 0, 0], ["Mg", "4b", 0.5, 0.5, 0.5], ["Zn", "8c", 0.25, 0.25, 0.25]], "relaxed_in": "r²SCAN", "starting_structure": "a measured one from the Crystallography Open Database"}, "ground_state": {"method": "r²SCAN", "program": "dft", "energy_above_hull_meV_per_atom": 0, "magnetic_order": "ferromagnetic", "kind_of_order_is_decided_in_this_method": false}, "notes_on_the_results": {"notes": ["Under pressure the energy jumps in a strained cell, as it does where the electrons end in another state, so no slope is given.", "Its elastic constants didn't settle whether the structure is mechanically stable, and these results are for it with its symmetry kept.", "The remaining notes are on the crystal's structure and ground state.", "The magnetic order is undecided, since an order that lay near or below parallel spins in rougher runs has no final run on this structure."]}, "run_times": {"this_property": ["r²SCAN relaxation in a fixed cell, 3 runs (16 atoms, 245 k-points, spin-polarised, 1 step): 84 s to 6.1 min each on 16 vCPUs (AMD EPYC), summing to 8.9 min."]}}